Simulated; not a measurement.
{"formula": "Y2Co2O7", "space_group": "R-3", "property": "refractive index and optical absorption", "method": {"name": "r²SCAN+U by independent particles, moved to HSE06's gap, without excitons, local fields, phonons or spin–orbit coupling", "program": "dft", "known_error": "We have no test on magnets, and in our tests on 54 other crystals with direct gaps over 1.2 eV, it missed the refractive index measured below the gap by 3% on average."}, "notes": ["In a magnet one shift for all transitions is crude, and those within an ion's own shell, which colour many such crystals, are missing.", "The onsets share the error of HSE06's gap. In our tests on 44 magnetic insulators of 3d metals, HSE06 missed the measured gap, mostly an edge of absorption, by 0.7 eV on average, and was usually too wide.", "The remaining notes are on the crystal's structure and ground state.", "In our tests on oxides, the gap in r²SCAN with a U missed measured ones by 0.5 eV on average, and was about as often too wide as too narrow.", "r²SCAN+U can choose the wrong magnetic order, or give one to a crystal that really has none.", "With a U, an order of the d orbitals can distort a crystal far more than it really does."], "caution": "Some of these results are doubtful; see the notes after them.", "values": {"refractive_index_at_long_wavelengths": 2.79, "electronic_permittivity": 7.76, "refractive_index_at_589_nm": 3.47, "refractive_index_at_589_nm_by_polarisation": {"across c": 3.46, "along c": 3.49}, "abbe_number": null, "onset_of_direct_absorption_at_1_per_μm_eV": 2.01, "onset_above_band_gap_eV": 0.04, "onset_of_direct_absorption_at_10_per_μm_eV": 2.36, "direct_absorption_at_589_nm_per_μm": 3.0, "efficiency_of_an_ideal_solar_cell_0.5_μm_thick_by_direct_absorption_percent": 22.1}, "structure": {"cell": {"a": 6.96, "c": 16.989}, "sites": [["Y", "3a", 0, 0, 0], ["Y", "9d", 0.5, 0, 0.5], ["Co", "3b", 0, 0, 0.5], ["Co", "9e", 0.5, 0, 0], ["O", "6c", 0, 0, 0.1253], ["O", "18f", 0.0629, 0.5285, 0.359], ["O", "18f", 0.0632, 0.5331, 0.1092]], "relaxed_in": "r²SCAN+U (U = 2.3 eV on Co)", "starting_structure": "a calculated one from the Materials Project"}, "ground_state": {"method": "r²SCAN+U", "program": "dft", "energy_above_hull_meV_per_atom": 56, "magnetic_order": "ferrimagnetic"}, "notes_on_the_results": {"notes": ["Every transition is moved up by 0.75 eV, which makes the least direct gap 1.97 eV, as in HSE06. That is also its band gap.", "The transition across r²SCAN+U's least direct gap, at Γ, is weak: its Kane energy 2|p|²/m is 0.84 eV, as a mean over polarisations (0.85 across c and 0.81 along c). That is summed over the 3 transitions within about 0.03 eV of the lowest. The first transition at that point whose mean Kane energy is 1 eV or more lies 0.70 eV higher.", "The polarisations' onsets lie close together: their spread, from where one reaches 1 per μm to where all do, is 0.04 eV.", "Up to 9 eV, the mean ε₂, smoothed by 0.1 eV, has a peak of 12 at 3.4 eV.", "Light of 589 nm lies above the direct gap, so the index there is the real part of a complex one, which we haven't tested and which can change fast with the wavelength. The mean index rises by 0.4816 from 656 to 486 nm, for an Abbe number of 5.1, which doesn't count, since the crystal absorbs at or near those wavelengths.", "Sunlight (AM1.5G) offers 15.2 mA/cm² above the band gap of 1.97 eV, of which a film 500 nm thick on a mirror, with no reflection at its front, absorbs 14.3. With only the radiative loss of a perfect absorber with that gap, a film's efficiency would be 22.1%.", "The order of its spins splits polarisations that the given structure makes alike, so the spread of the onsets is unsure, and the birefringence may owe something to that order.", "The remaining notes are on the crystal's structure and ground state.", "The crystal's structure is within 0.1 Å of space group Fd-3m.", "The crystal's relaxation began in space group Fd-3m with 22 atoms in the primitive cell, and didn't keep that symmetry.", "Its opposed Co moments are equal, as in an antiferromagnet, and it counts as ferrimagnetic only because no symmetry relates their sites."]}, "run_times": {"this_property": ["HSE06 single point with band energies (22 atoms, 3×3×3 k-mesh, bands at 9 k-points, spin-polarised): 95 s on 16 vCPUs (AMD EPYC).", "r²SCAN+U single point with independent-particle optics (22 atoms, 180 k-points, 90-point k-mesh for the optics, 195 bands, k·p interpolation between the k-points, spin-polarised): 3.2 min on 16 vCPUs (Intel Xeon).", "r²SCAN+U single point with independent-particle optics (22 atoms, 180 k-points, 1 k-point for the optics, 68 empty bands, spin-polarised): 3.8 min on 16 vCPUs (AMD EPYC).", "Together these used 2.3 vCPU-hours."]}}